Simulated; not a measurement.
{"formula": "Ba2MgSbAs", "space_group": "Cmc2_1", "property": "relaxed structure and formation energy", "method": {"name": "r²SCAN+rVV10", "program": "dft", "known_error": "On compounds with a large volume per atom in our tests, it missed measured formation enthalpies by 0.06 eV per atom and volumes by 1.7% on average. Its competing phases and elements may have used any of our builds. Put on one zero, their energies agreed within 0.13 meV per atom in nine of ten, but about one magnetic run in fifty ended in another state."}, "notes": ["A learned potential took the relaxation's first steps, and DFT finished it. No distortion of lower symmetry was looked for, except any that an order of spins or orbitals brings, so the crystal may be unstable against one.", "The values with spin–orbit coupling rest on a further run, with no atom moved. All the others leave it out.", "The hull is built from a list of measured and predicted phases of these elements, in the same method. Most of those were relaxed by a learned potential and then loosely by DFT, which in a few left the potential's cell as it was.", "A label such as Ba1 counts that element's sites, in the structure's order.", "The formation energy is relative to bcc Ba, hcp Mg, rhombohedral Sb and grey As.", "Our list of phases has no other structure of this formula, so none was compared.", "Without spin–orbit coupling, a narrow gap in r²SCAN+rVV10 of a compound of Sb, Te, Hg or Tl can be too wide as well as too narrow.", "With spin–orbit coupling a gap in r²SCAN+rVV10 is usually too narrow, so it needn't be nearer the real one than the gap without."], "values": {"formation_energy_eV_per_atom": -1.197, "energy_above_hull_meV_per_atom": 30, "cohesive_energy_eV_per_atom": 3.62, "band_gap_eV": 1.11, "gap_is_direct": false, "least_direct_gap_eV": 1.41, "density_g_per_cm3": 4.73, "volume_Å3_per_atom": 34.8, "magnetic_order": "none", "formation_energy_with_spin_orbit_eV_per_atom": -1.198, "band_gap_with_spin_orbit_eV": 1.01, "least_direct_gap_with_spin_orbit_eV": 1.31, "dimensions_of_bonding": 3, "is_polar": true, "nearest_neighbours_Å": {"Mg–As": 2.8, "Mg–Sb": 2.87, "Ba–As": 3.29, "Ba–Sb": 3.36}, "neighbours": {"Ba1": "4 As (2 at 3.29 and 2 at 3.38 Å), 1 Sb at 3.36 Å, 2 Mg at 3.46 Å and 1 Ba at 3.81 Å", "Ba2": "3 Sb (1 at 3.45 and 2 at 3.48 Å), 2 As at 3.52 Å and 1 Ba at 3.81 Å", "Mg": "2 As at 2.80 and 2.96 Å and 2 Sb at 2.87 Å [MgAs₂Sb₂ tetrahedron, angles 101 to 113°]", "Sb": "2 Mg at 2.87 Å (113° apart) and 4 Ba (1 at 3.36, 1 at 3.45 and 2 at 3.48 Å) [1 more Ba at 4.08 Å]", "As": "2 Mg at 2.80 and 2.96 Å (129° apart) and 6 Ba (2 at 3.29, 2 at 3.38 and 2 at 3.52 Å)"}, "lowest_mixture_of_other_formulas": [{"formula": "Ba3Sb2", "space_group": "Pnma", "share_of_atoms": 0.5, "formation_energy_eV_per_atom": -1.299, "structure_is_from": "our own calculations"}, {"formula": "BaMg2As2", "space_group": "P-3m1", "share_of_atoms": 0.5, "formation_energy_eV_per_atom": -1.154, "structure_is_from": "the Materials Project"}], "energy_above_that_mixture_meV_per_atom": 30}, "structure": {"cell": {"a": 4.781, "b": 18.314, "c": 7.948}, "sites": [["Ba", "4a", 0, 0.0312, 0], ["Ba", "4a", 0, 0.1958, 0.2936], ["Mg", "4a", 0, 0.4087, 0.1375], ["Sb", "4a", 0, 0.1695, 0.723], ["As", "4a", 0, 0.4449, 0.7957]], "relaxed_in": "r²SCAN+rVV10", "before_relaxation": {"source": "a calculated one from the Open Quantum Materials Database", "space_group": "Cmc2_1", "cell": {"a": 4.805, "b": 18.386, "c": 8.164}, "sites": [["Ba", "4a", 0, 0.0326, 0], ["Ba", "4a", 0, 0.197, 0.3078], ["Mg", "4a", 0, 0.4103, 0.1397], ["Sb", "4a", 0, 0.1693, 0.723], ["As", "4a", 0, 0.4447, 0.7985]]}}, "notes_on_the_results": {"notes": ["Through its 4 As, Ba1 shares edges with 6 Ba, and corners with 8 Ba (Ba–As–Ba 125 to 148°). Through its 2 As, Ba2 shares edges with 2 Ba, and corners with 6 Ba (Ba–As–Ba 86 to 148°). That count leaves out Mg and Sb.", "No moments survive from a start with parallel spins.", "The band gap is indirect, from Γ to the zone-boundary point k = (0, 1, 0). The least direct gap lies at a point near k = (0, 0.44, 0). Here k is in the reciprocal axes of the conventional cell."]}, "run_times": {"relaxation_and_ground_state": ["The learned potential PET-MAD, first guess at the structure, which DFT may not use (10 atoms): 12 s on 4 vCPUs (Intel Xeon).", "r²SCAN+rVV10 single point, 3 runs (10 atoms): from 12 s (24 k-points) to 62 s (36 k-points, spin-polarised) on 4 vCPUs, summing to 99 s.", "r²SCAN+rVV10 relaxation (10 atoms, 36 k-points, 7 steps): 92 s on 4 vCPUs (Intel Xeon).", "r²SCAN+rVV10 single point with band energies (10 atoms, 36 k-points, bands at 62 k-points): 16 s on 16 vCPUs (AMD EPYC).", "r²SCAN+rVV10 single point with band energies, 2 runs (10 atoms, 36 k-points): 24 s (bands at 24 k-points) and 45 s (bands at 16 k-points) on 4 vCPUs.", "r²SCAN+rVV10+SOC single point with band energies, 2 runs (10 atoms, 24 k-points): 19 s (bands at 12 k-points) and 42 s (with a search for the band edges over many further k-points) on 16 vCPUs (AMD EPYC).", "Together these used 39 vCPU-minutes."]}}